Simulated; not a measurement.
{"formula": "LiMnPO4·H2O", "space_group": "Pna2_1", "property": "altermagnetism and spin splitting", "method": {"name": "r²SCAN+U (U = 1.7 eV on Mn)", "program": "dft", "known_error": "Its classing of a given order agreed with a second analysis for all 137 antiferromagnets in our tests, so it is as sure as the calculated order and structure."}, "notes": ["In the calculated order, spins are opposed in half of the Mn–Mn pairs at 4.15 Å and in all at 5.04 Å. The real crystal's pattern can be another.", "The remaining notes are on the crystal's structure and ground state.", "In our tests on oxides of divalent Mn or Ni, the gap in r²SCAN with a U was mostly too narrow, by up to 1.8 eV.", "r²SCAN+U can choose the wrong magnetic order, or give one to a crystal that really has none."], "values": {"is_altermagnet": false, "largest_spin_moment_within_a_sphere_μB": 4.06, "best_other_order_less_best_altermagnet_meV_per_magnetic_atom": -1.4}, "structure": {"cell": {"a": 11.197, "b": 7.997, "c": 5.039}, "sites": [["Li", "4a", 0.1933, 0.1869, 0], ["Mn", "4a", 0.1171, 0.3751, 0.4966], ["H", "4a", -0.0213, 1.0041, 0.5985], ["H", "4a", 0.022, 0.825, 0.5727], ["P", "4a", 0.1671, 0.594, 0.9959], ["O", "4a", 0.0274, 0.0927, 0.9825], ["O", "4a", 0.0533, 0.6887, 0.9147], ["O", "4a", 0.1596, 0.4129, 0.8876], ["O", "4a", 0.1799, 0.5845, 0.3006], ["O", "4a", 0.2239, 0.1828, 0.3757]], "relaxed_in": "r²SCAN+U (U = 1.7 eV on Mn)", "starting_structure": "a calculated one from the Materials Project"}, "ground_state": {"method": "r²SCAN+U", "program": "dft", "energy_above_hull_meV_per_atom": 33, "magnetic_order": "antiferromagnetic"}, "notes_on_the_results": {"notes": ["It isn't an altermagnet, since a translation takes one spin's atoms to the other's, which makes the two spins' bands the same at every k-point. Of the orders that were searched, the best altermagnet lies 1.4 meV per Mn higher. That compares the best order of each sort on the structure and k-points of the search's rougher runs, and so leaves out what each gains by relaxing.", "The remaining notes are on the crystal's structure and ground state.", "Another structure of this formula, one from the Materials Project in space group Pca2_1, lies 20 meV per atom below the crystal."]}}